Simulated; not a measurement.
{"formula": "BaIr4Si4", "space_group": "I4/m", "property": "plasma frequency and Fermi velocity", "method": {"name": "r²SCAN", "program": "The DFT code and BoltzTraP2 26.3.1", "known_error": "In our tests on 28 metals, its plasma frequencies missed the measured ones by 13% in the median and were mostly too high, most of all in the magnets Fe and FeSn, at 1.7 and 2.6 times the measured."}, "notes": ["BoltzTraP2 interpolated the bands from 181 irreducible k-points. The sums over the Fermi surface are at 300 K, without spin–orbit coupling. The plasma frequency is Drude's, unscreened. All electrons are taken to have one mean free path λ, which isn't calculated. Correlations that make electrons heavier are left out."], "structure": {"cell": {"a": 8.825, "c": 4.076}, "sites": [["Ba", "2a", 0, 0, 0], ["Ir", "8h", 0.148, 0.4138, 0], ["Si", "8h", 0.2228, 0.6676, 0]], "relaxed_in": "r²SCAN", "starting_structure": "a calculated one from the Alexandria database"}, "values": {"plasma_frequency_eV": 3.05, "rms_fermi_velocity_1e5_m_per_s": 3.92, "resistivity_times_mean_free_path_1e-16_ohm_m2": 24.5, "lowest_plasma_frequency_eV": 1.69, "highest_plasma_frequency_eV": 4.7, "resistivity_times_mean_free_path_along_best_axis_1e-16_ohm_m2": 11.9, "resistivity_times_mean_free_path_along_worst_axis_1e-16_ohm_m2": 51.8}, "ground_state": {"method": "r²SCAN", "program": "dft", "energy_above_hull_meV_per_atom": 30, "magnetic_order": "none"}, "notes_on_the_results": {"notes": ["The plasma frequency is 1.69 eV in the ab plane and 4.70 along c, with a root mean square of 3.05. On their own k-mesh, these sums have 0.41 states per eV and atom at the Fermi level.", "The resistivity times λ is 51.8 × 10⁻¹⁶ Ω m² in the ab plane and 11.9 along c, with a harmonic mean of 24.5."]}, "run_times": {"this_property": ["r²SCAN single point with band energies (9 atoms, 320 k-points, bands at 96 k-points): 19 s on 4 vCPUs (AMD EPYC).", "r²SCAN single point with band energies, 2 runs (9 atoms, 320 k-points): 11 s (bands at 181 k-points) and 11 s (bands at 320 k-points) on 16 vCPUs (AMD EPYC).", "BoltzTraP2, band interpolation and Boltzmann transport, 2 runs (9 atoms, 4 bands): 3 s (96 irreducible k-points) and 3 s (181 irreducible k-points) on 4 vCPUs (Intel Xeon).", "Together these used 7.5 vCPU-minutes."]}}